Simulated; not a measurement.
{"material": "amorphous SiO₂/largely crystalline HfO₂ with an oxide layer of 50% Bi and 50% Sn, at 3.6×10¹⁴ cations/cm²", "family": "thinner and thicker dipole layers between amorphous silica and largely crystalline hafnia", "design": {"dopant": "Bi", "codopant": "Sn", "share": 50, "cations": 4}, "added_cations_1e14_per_cm2": {"Bi": 1.81, "Sn": 1.81}, "method": "Learned potentials made this structure. NEP89 quenched the two films, and PET-MAD relaxed them, and then, with every mass set to 25 u, melted the middle of the stack at 5000 K, held it at 3200 K for 4.5 ps, cooled it to 1400 K in 9 ps and then to 100 K, and relaxed it. r²SCAN at 500 eV (PAW, Γ point, dipole correction) then relaxed it for up to 12 steps, towards 0.12 eV/Å. Atoms tagged 0 stayed where the potentials put them, and those tagged 2 moved as one body. The undoped stacks' and crystalline oxides' values were calculated beforehand in the DFT code, with the same PAW files. A threshold shift is the vacuum step of a blank, which is the same stack with a layer of HfO₂, less this stack's. The blank's layer has as many cations as this one. What HSE06 adds to the blank is taken from a blank with eight. No cell was tested for whether bonds still join the silica to the hafnia.", "check_against_measurements": "At this dose the method failed its check. With La, Al and Y, mean shifts from the blank were 0.165 V off, where predicting no shift gives 0.166, though the three came out in the measured order. From the stack with no layer, which wasn't the check's zero, they were 0.05 V off. The measured values were interpolated or scaled from other doses, and the other elements and quantities are unchecked at this one. No measured shift was compared for Bi. No measured shift was compared for Sn.", "limits": "There is no silicon channel, gate metal or fixed charge, and the layer was put at the interface by hand. The potentials have no explicit long-range electrostatics. PET-MAD's energies favour large dipoles more than r²SCAN's do, so it probably exaggerates differences between layers. The slab's free faces can set its gap. The melt's height is fixed by an assumed volume for each oxide, which the added thickness mostly repeats.", "note": "This is one small glass. Its step scatters from glass to glass by 0.6 to 1.2 V, depending on the layer, so only the mean of many is a prediction. A state's shares are as the DFT code divides it among the atoms, and another division would give other shares.", "zero_of_the_shifts": "The blank only adds HfO₂ to HfO₂, which should shift nothing, yet its vacuum step lies 0.21 ± 0.05 V from that of the stack with no layer, for an unknown cause. So the zero of these shifts is unsure by about that much, and those from the blank were mostly more negative than the measured ones. This layer's mean shift is negative from the blank and positive from the stack with no layer, so the calculation doesn't show which way it moves a threshold.", "threshold_shift_of_all_cells_V": {"mean": -0.192, "standard_error": 0.061, "cells": 123, "mean_from_the_stack_with_no_layer": 0.01}, "r2SCAN": {"vacuum_step_hafnia_less_silica_eV": -1.121, "slab_gap_eV": 3.38, "highest_filled_state_shares": {"O": 0.95, "Si": 0.0, "Hf": 0.05, "Bi": 0.0, "Sn": 0.0}, "lowest_empty_state_shares": {"O": 0.55, "Si": 0.02, "Hf": 0.12, "Bi": 0.04, "Sn": 0.27}, "threshold_shift_V": -1.354, "largest_force_left_eV_per_angstrom": 0.087, "dopants": {"Bi": {"effective_coordination_number": 4.19, "oxygen_bond_angstrom": 2.257, "share_of_its_oxygens_on_Si": 0.43, "share_of_its_oxygens_on_Hf": 0.57}, "Sn": {"effective_coordination_number": 4.74, "oxygen_bond_angstrom": 2.019, "share_of_its_oxygens_on_Si": 0.2, "share_of_its_oxygens_on_Hf": 0.9}}, "Si_O_Si_bridges": 42, "oxygens_on_one_Si": 12, "O_O_bonds": 0}, "structure_from_the_learned_potentials": {"cell_angstrom": [10.5, 10.5, 28.0], "elements": "O O O O O O Si Si Si O O O Si O Si Si Si Si O O O O O Si O O O Si O O Si O O O Si O O O Si O O Si O O O O O Si Si O Si O O O O O Si O O Si O Si O Si Si Si O O Si O O O O Hf Hf O Hf Hf O O Hf O O O Hf O O O O O O O Hf O Hf O O O O O Hf Hf O O O Hf Hf Hf O Hf O Hf O O O Hf O Hf O O O O O Hf O O O O O Hf O O Hf O Hf O O O Hf O O Hf Hf O O O O O Bi Sn Sn Bi O O O", "tags": "11001100000011010001100001110101101101101100000100001011100001010101011112222112122221212122212121222122211211112112121221211112221211111111221211111111111", "positions_angstrom": [[0.686, 6.07, 12.149], [0.155, 1.443, 10.794], [2.245, 6.961, 5.96], [9.739, 0.756, 5.173], [8.909, 10.133, 11.528], [6.673, 10.215, 10.314], [4.377, 3.445, 6.741], [8.325, 4.834, 6.522], [2.793, 5.748, 6.888], [3.972, 4.904, 6.109], [1.731, 2.239, 8.812], [9.006, 8.667, 5.501], [3.814, 0.617, 14.45], [5.526, 8.411, 15.345], [6.05, 4.673, 8.75], [7.427, 0.34, 11.583], [5.438, 9.182, 6.578], [8.047, 7.608, 6.298], [8.058, 1.578, 6.944], [2.54, 2.368, 11.245], [4.331, 8.032, 10.421], [2.16, 9.079, 7.711], [0.265, 2.458, 6.75], [9.608, 6.411, 8.533], [4.755, 3.789, 8.302], [6.882, 4.015, 9.963], [3.869, 5.761, 10.872], [10.482, 10.368, 11.104], [3.973, 8.956, 5.902], [9.324, 4.275, 12.149], [6.451, 1.424, 6.822], [7.607, 1.971, 11.498], [2.696, 1.372, 15.45], [10.213, 9.863, 7.38], [10.333, 5.088, 11.208], [0.713, 4.04, 10.352], [1.187, 9.284, 5.303], [5.73, 6.204, 9.112], [3.932, 1.586, 11.393], [9.506, 5.06, 7.634], [9.502, 6.015, 10.109], [4.288, 7.09, 11.814], [5.422, 9.258, 8.221], [1.712, 4.614, 7.36], [3.032, 2.526, 6.628], [6.487, 8.022, 6.171], [5.645, 2.652, 6.11], [4.239, 6.655, 9.522], [9.346, 2.083, 6.084], [3.34, 6.514, 8.201], [2.411, 8.58, 6.175], [6.914, 4.845, 7.369], [6.716, 10.484, 12.955], [8.411, 7.38, 7.907], [0.479, 9.498, 9.839], [0.673, 9.831, 12.473], [1.26, 2.532, 10.314], [0.404, 7.352, 8.304], [8.251, 6.157, 5.585], [1.647, 2.975, 7.382], [6.047, 0.08, 6.018], [3.94, 8.51, 15.5], [5.942, 1.275, 8.355], [6.586, 3.261, 11.37], [10.173, 9.781, 5.759], [5.472, 0.013, 9.285], [8.738, 3.546, 5.6], [4.19, 0.483, 10.205], [0.667, 8.96, 8.324], [5.102, 2.672, 11.308], [3.262, 9.578, 14.486], [3.822, 1.044, 12.909], [10.496, 2.424, 14.864], [1.994, 4.44, 21.294], [8.991, 4.434, 21.3], [0.242, 0.299, 21.003], [0.247, 7.024, 22.396], [7.293, 3.408, 18.477], [5.522, 4.216, 19.226], [7.245, 5.55, 21.016], [8.955, 5.374, 16.68], [7.245, 0.3, 21.009], [5.496, 5.88, 22.827], [0.226, 3.021, 20.812], [3.743, 1.771, 22.395], [0.773, 1.919, 17.321], [1.992, 0.631, 22.813], [8.724, 1.663, 18.545], [5.49, 3.068, 22.78], [9.09, 4.346, 19.119], [2.002, 8.324, 22.759], [3.761, 8.273, 20.807], [0.238, 1.772, 22.395], [7.585, 10.468, 16.737], [3.752, 7.026, 22.395], [0.2, 9.945, 17.074], [8.998, 8.321, 22.773], [1.988, 9.536, 19.089], [1.998, 5.884, 22.819], [1.985, 3.071, 22.762], [5.497, 9.686, 21.291], [6.817, 9.882, 14.859], [8.994, 0.626, 22.82], [3.746, 0.3, 21.001], [5.502, 8.322, 22.77], [7.123, 0.153, 18.649], [3.725, 8.225, 18.745], [5.496, 4.435, 21.303], [7.213, 5.073, 17.379], [2.116, 0.206, 17.355], [2.055, 4.076, 19.189], [9.37, 1.206, 16.529], [5.488, 0.626, 22.818], [8.939, 0.248, 14.71], [3.556, 9.248, 16.955], [7.241, 1.772, 22.402], [3.072, 7.128, 15.495], [8.993, 9.685, 21.293], [5.463, 9.479, 19.111], [9.0, 5.878, 22.824], [3.751, 3.022, 20.814], [3.15, 1.344, 18.473], [3.749, 5.548, 21.01], [0.238, 3.303, 18.733], [5.666, 7.006, 12.623], [8.878, 9.535, 19.188], [8.56, 5.326, 14.665], [8.984, 3.069, 22.778], [7.239, 3.019, 20.817], [1.995, 9.69, 21.287], [9.483, 7.12, 17.45], [0.243, 5.547, 21.01], [2.528, 5.842, 17.019], [5.962, 1.838, 18.362], [10.474, 8.443, 18.487], [6.751, 4.228, 12.661], [0.428, 7.84, 14.607], [8.072, 8.3, 13.989], [3.959, 3.083, 18.677], [4.145, 6.506, 17.951], [0.241, 8.271, 20.81], [7.249, 7.026, 22.402], [1.675, 6.616, 13.764], [7.251, 8.27, 20.812], [0.484, 4.585, 17.079], [3.114, 7.481, 12.801], [1.708, 7.218, 18.204], [1.893, 4.969, 14.894], [7.65, 6.383, 12.786], [1.614, 3.162, 15.723], [9.834, 9.23, 13.811], [8.596, 3.272, 13.903], [5.273, 0.681, 15.112], [3.221, 3.838, 16.895], [8.54, 3.076, 16.514]]}, "structure_after_r2SCAN": {"cell_angstrom": [10.5, 10.5, 28.0], "elements": "O O O O O O Si Si Si O O O Si O Si Si Si Si O O O O O Si O O O Si O O Si O O O Si O O O Si O O Si O O O O O Si Si O Si O O O O O Si O O Si O Si O Si Si Si O O Si O O O O Hf Hf O Hf Hf O O Hf O O O Hf O O O O O O O Hf O Hf O O O O O Hf Hf O O O Hf Hf Hf O Hf O Hf O O O Hf O Hf O O O O O Hf O O O O O Hf O O Hf O Hf O O O Hf O O Hf Hf O O O O O Bi Sn Sn Bi O O O", "tags": "11001100000011010001100001110101101101101100000100001011100001010101011112222112122221212122212121222122211211112112121221211112221211111111221211111111111", "positions_angstrom": [[0.683, 6.087, 12.113], [0.192, 1.438, 10.817], [2.245, 6.961, 5.96], [9.739, 0.756, 5.173], [8.926, 10.123, 11.488], [6.686, 10.202, 10.287], [4.377, 3.445, 6.741], [8.325, 4.834, 6.522], [2.793, 5.748, 6.888], [3.972, 4.904, 6.109], [1.731, 2.239, 8.812], [9.006, 8.667, 5.501], [3.804, 0.529, 14.403], [5.521, 8.321, 15.284], [6.05, 4.673, 8.75], [7.445, 0.318, 11.556], [5.438, 9.182, 6.578], [8.047, 7.608, 6.298], [8.058, 1.578, 6.944], [2.573, 2.382, 11.236], [4.331, 8.003, 10.426], [2.16, 9.079, 7.711], [0.265, 2.458, 6.75], [9.608, 6.411, 8.533], [4.755, 3.789, 8.302], [6.875, 4.01, 9.964], [3.924, 5.711, 10.845], [10.502, 10.361, 11.106], [3.973, 8.956, 5.902], [9.359, 4.251, 12.136], [6.451, 1.424, 6.822], [7.629, 1.948, 11.473], [2.682, 1.276, 15.395], [10.213, 9.863, 7.38], [10.348, 5.079, 11.189], [0.743, 4.041, 10.346], [1.187, 9.284, 5.303], [5.743, 6.212, 9.081], [3.94, 1.559, 11.379], [9.506, 5.06, 7.634], [9.497, 6.001, 10.101], [4.336, 7.032, 11.797], [5.422, 9.258, 8.221], [1.712, 4.614, 7.36], [3.032, 2.526, 6.628], [6.487, 8.022, 6.171], [5.645, 2.652, 6.11], [4.251, 6.642, 9.511], [9.346, 2.083, 6.084], [3.34, 6.514, 8.201], [2.411, 8.58, 6.175], [6.914, 4.845, 7.369], [6.729, 10.436, 12.916], [8.411, 7.38, 7.907], [0.501, 9.502, 9.836], [0.676, 9.804, 12.475], [1.282, 2.531, 10.318], [0.404, 7.352, 8.304], [8.251, 6.157, 5.585], [1.647, 2.975, 7.382], [6.047, 0.08, 6.018], [3.933, 8.421, 15.437], [5.942, 1.275, 8.355], [6.6, 3.233, 11.363], [10.173, 9.781, 5.759], [5.477, 0.009, 9.276], [8.738, 3.546, 5.6], [4.187, 0.466, 10.183], [0.667, 8.96, 8.324], [5.126, 2.625, 11.32], [3.26, 9.489, 14.421], [3.808, 0.974, 12.87], [10.524, 2.324, 14.792], [1.966, 4.343, 21.213], [8.964, 4.337, 21.219], [0.215, 0.201, 20.921], [0.22, 6.926, 22.314], [7.258, 3.312, 18.407], [5.491, 4.115, 19.146], [7.218, 5.452, 20.934], [8.932, 5.286, 16.663], [7.218, 0.203, 20.928], [5.469, 5.783, 22.745], [0.199, 2.923, 20.73], [3.716, 1.673, 22.314], [0.764, 1.828, 17.262], [1.965, 0.533, 22.731], [8.697, 1.555, 18.477], [5.463, 2.971, 22.698], [9.068, 4.256, 19.023], [1.975, 8.226, 22.677], [3.734, 8.175, 20.726], [0.211, 1.675, 22.313], [7.572, 10.357, 16.669], [3.725, 6.928, 22.313], [0.182, 9.86, 16.996], [8.97, 8.224, 22.691], [1.956, 9.44, 19.008], [1.971, 5.786, 22.737], [1.958, 2.973, 22.68], [5.47, 9.588, 21.209], [6.806, 9.794, 14.808], [8.966, 0.528, 22.739], [3.719, 0.203, 20.919], [5.475, 8.225, 22.689], [7.098, 0.046, 18.579], [3.711, 8.127, 18.674], [5.469, 4.337, 21.222], [7.168, 4.963, 17.298], [2.106, 0.118, 17.288], [2.038, 3.996, 19.11], [9.363, 1.097, 16.49], [5.461, 0.528, 22.737], [8.932, 0.201, 14.647], [3.54, 9.155, 16.887], [7.214, 1.674, 22.321], [3.064, 7.041, 15.454], [8.966, 9.587, 21.212], [5.438, 9.381, 19.033], [8.973, 5.781, 22.743], [3.724, 2.924, 20.732], [3.132, 1.236, 18.42], [3.722, 5.45, 20.929], [0.223, 3.22, 18.65], [5.735, 6.966, 12.567], [8.863, 9.443, 19.11], [8.587, 5.263, 14.643], [8.957, 2.971, 22.697], [7.212, 2.921, 20.736], [1.968, 9.592, 21.206], [9.46, 7.034, 17.412], [0.216, 5.449, 20.928], [2.516, 5.747, 16.972], [5.942, 1.73, 18.285], [10.46, 8.36, 18.425], [6.777, 4.188, 12.656], [0.453, 7.787, 14.591], [8.101, 8.235, 13.955], [3.936, 2.975, 18.608], [4.127, 6.403, 17.9], [0.214, 8.174, 20.728], [7.222, 6.928, 22.32], [1.695, 6.552, 13.739], [7.224, 8.172, 20.731], [0.479, 4.499, 17.005], [3.167, 7.378, 12.801], [1.688, 7.117, 18.14], [1.89, 4.869, 14.803], [7.703, 6.313, 12.748], [1.613, 3.08, 15.653], [9.856, 9.173, 13.808], [8.632, 3.206, 13.882], [5.264, 0.595, 15.065], [3.201, 3.729, 16.824], [8.565, 2.986, 16.452]]}, "run_times": ["melt and quench of 2 cells with the learned potential PET-MAD, 64 runs (155 atoms): 1,879 to 5,284 s each on 4 vCPUs (AMD EPYC, Intel Xeon).", "r²SCAN relaxation, 128 runs (155 atoms): 81 to 1,087 s each on 16 vCPUs (AMD EPYC, Intel Xeon).", "HSE06 single point, 4 runs (155 atoms): 502 to 830 s each on 16 vCPUs (AMD EPYC, Intel Xeon)."]}